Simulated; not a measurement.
{"series": "A free film of a compound in the phase monoclinic (P2₁/c) with (001) faces, 6 layers of cations thick, in a 2×1 cell, at its crystal's own lattice, bare, doped with 1 × (1 Be for the host's cation and 1 O vacancy) in the cell", "what_changes": "the compound", "about": "These values are gathered from the members' own records, and the series may have further members that aren't given here. A pair of members is compared in the methods that have both. The methods disagree on it if two put it in opposite orders, each by more than any stated margin, and it's otherwise too close to tell if one is within that margin. Signs are counted likewise. A percentage is null where the mean size is within the margin. Agreement between methods doesn't show that they're right.", "quantities": [{"quantity": "the segregation energy from the second to the top layer, in eV for each atom of the first-named dopant", "methods_and_checks": ["Single points, in VASP unless another code is named, on r²SCAN+rVV10 structures that the learned potential PET-MAD searched, at 0 K with static nuclei. One-shot HSE06 is HSE06's energy and levels on r²SCAN+rVV10's orbitals, without self-consistency. Each member is in the lowest form that was found to keep its phase and its dopants' depth, and their sites in those needn't be alike. r²SCAN+rVV10's segregation energies, against 4 estimated from annealed surfaces (Y in ZrO2 and Al2O3, Ca in MgO and Mg in Al2O3): 143% off on average (our mark is 50%), and 3 are too large in size; 4 of 4 have the right sign. This missed our marks. Their trends across dopants, and the solution energies, are unchecked. A search with twice the effort, from another seed, found a lower form, by over 0.05 eV a cell, in 3 of 35 of the dopants' depths that keep their phase. The largest gain was 1.05 eV a cell, or 70% of their mean solution energy."], "members": [{"member": "HfO2", "note": "Its record lists doubts. With the dopants in the middle, a lower form only narrowly fails our mark for keeping the phase, so no value here counts from there.", "r²SCAN+rVV10": -1.483, "r²SCAN": -1.343, "PBEsol": -1.22, "LDA": -1.49, "one-shot HSE06": -1.165}, {"member": "ZrO2", "note": "Its record lists doubts.", "r²SCAN+rVV10": -1.195, "r²SCAN": -1.118, "PBEsol": -1.021, "LDA": -1.225, "one-shot HSE06": -1.063}, {"member": "Hf0.5Zr0.5O2", "note": "Its record lists doubts.", "r²SCAN+rVV10": -1.24, "r²SCAN": -1.131, "PBEsol": -0.998, "LDA": -1.201, "one-shot HSE06": -0.972}], "agreement": {"margin": 0.03, "all methods": {"on_each_member's_sign": {"agree": 3, "disagree": 0}, "on_each_pair's_order": {"agree": 2, "disagree": 1}}, "r²SCAN against r²SCAN+rVV10": {"on_each_member's_sign": {"agree": 3, "disagree": 0}, "on_each_pair's_order": {"agree": 2, "disagree": 0, "too_close_to_tell": 1}, "mean_difference": 0.109, "mean_absolute_difference_as_percent_of_the_mean_size": 8.3, "mean_absolute_difference_in_changes_between_members_as_percent_of_their_mean_size": 21.9}, "PBEsol against r²SCAN+rVV10": {"on_each_member's_sign": {"agree": 3, "disagree": 0}, "on_each_pair's_order": {"agree": 2, "disagree": 0, "too_close_to_tell": 1}, "mean_difference": 0.226, "mean_absolute_difference_as_percent_of_the_mean_size": 17.3, "mean_absolute_difference_in_changes_between_members_as_percent_of_their_mean_size": 30.9}, "LDA against r²SCAN+rVV10": {"on_each_member's_sign": {"agree": 3, "disagree": 0}, "on_each_pair's_order": {"agree": 2, "disagree": 0, "too_close_to_tell": 1}, "mean_difference": 0.000667, "mean_absolute_difference_as_percent_of_the_mean_size": 1.9, "mean_absolute_difference_in_changes_between_members_as_percent_of_their_mean_size": 24.0}, "one-shot HSE06 against r²SCAN+rVV10": {"on_each_member's_sign": {"agree": 3, "disagree": 0}, "on_each_pair's_order": {"agree": 2, "disagree": 1}, "mean_difference": 0.239, "mean_absolute_difference_as_percent_of_the_mean_size": 18.3, "mean_absolute_difference_in_changes_between_members_as_percent_of_their_mean_size": 64.6}}}, {"quantity": "the solution energy in the top layer, against the dopants' and the host's own compounds, in eV for each atom of the first-named dopant", "methods_and_checks": ["Single points, in VASP unless another code is named, on r²SCAN+rVV10 structures that the learned potential PET-MAD searched, at 0 K with static nuclei. One-shot HSE06 is HSE06's energy and levels on r²SCAN+rVV10's orbitals, without self-consistency. Each member is in the lowest form that was found to keep its phase and its dopants' depth, and their sites in those needn't be alike. r²SCAN+rVV10's segregation energies, against 4 estimated from annealed surfaces (Y in ZrO2 and Al2O3, Ca in MgO and Mg in Al2O3): 143% off on average (our mark is 50%), and 3 are too large in size; 4 of 4 have the right sign. This missed our marks. Their trends across dopants, and the solution energies, are unchecked. A search with twice the effort, from another seed, found a lower form, by over 0.05 eV a cell, in 3 of 35 of the dopants' depths that keep their phase. The largest gain was 1.05 eV a cell, or 70% of their mean solution energy."], "members": [{"member": "HfO2", "note": "Its record lists doubts. With the dopants in the middle, a lower form only narrowly fails our mark for keeping the phase, so no value here counts from there.", "r²SCAN+rVV10": 0.466, "r²SCAN": 0.491, "PBEsol": 0.456, "LDA": 0.434, "one-shot HSE06": 0.544}, {"member": "ZrO2", "note": "Its record lists doubts.", "r²SCAN+rVV10": 0.637, "r²SCAN": 0.633, "PBEsol": 0.664, "LDA": 0.664, "one-shot HSE06": 0.655}, {"member": "Hf0.5Zr0.5O2", "note": "Its record lists doubts.", "r²SCAN+rVV10": 0.483, "r²SCAN": 0.511, "PBEsol": 0.467, "LDA": 0.45, "one-shot HSE06": 0.567}], "agreement": {"margin": 0.03, "all methods": {"on_each_member's_sign": {"agree": 3, "disagree": 0}, "on_each_pair's_order": {"agree": 2, "disagree": 0, "too_close_to_tell": 1}}, "r²SCAN against r²SCAN+rVV10": {"on_each_member's_sign": {"agree": 3, "disagree": 0}, "on_each_pair's_order": {"agree": 2, "disagree": 0, "too_close_to_tell": 1}, "mean_difference": 0.0163, "mean_absolute_difference_as_percent_of_the_mean_size": 3.6, "mean_absolute_difference_in_changes_between_members_as_percent_of_their_mean_size": 18.7}, "PBEsol against r²SCAN+rVV10": {"on_each_member's_sign": {"agree": 3, "disagree": 0}, "on_each_pair's_order": {"agree": 2, "disagree": 0, "too_close_to_tell": 1}, "mean_difference": 0.000333, "mean_absolute_difference_as_percent_of_the_mean_size": 3.3, "mean_absolute_difference_in_changes_between_members_as_percent_of_their_mean_size": 25.1}, "LDA against r²SCAN+rVV10": {"on_each_member's_sign": {"agree": 3, "disagree": 0}, "on_each_pair's_order": {"agree": 2, "disagree": 0, "too_close_to_tell": 1}, "mean_difference": -0.0127, "mean_absolute_difference_as_percent_of_the_mean_size": 5.8, "mean_absolute_difference_in_changes_between_members_as_percent_of_their_mean_size": 35.1}, "one-shot HSE06 against r²SCAN+rVV10": {"on_each_member's_sign": {"agree": 3, "disagree": 0}, "on_each_pair's_order": {"agree": 2, "disagree": 0, "too_close_to_tell": 1}, "mean_difference": 0.06, "mean_absolute_difference_as_percent_of_the_mean_size": 11.3, "mean_absolute_difference_in_changes_between_members_as_percent_of_their_mean_size": 38.6}}}, {"quantity": "the segregation energy from the middle to the top layer, in eV for each atom of the first-named dopant", "methods_and_checks": ["Single points, in VASP unless another code is named, on r²SCAN+rVV10 structures that the learned potential PET-MAD searched, at 0 K with static nuclei. One-shot HSE06 is HSE06's energy and levels on r²SCAN+rVV10's orbitals, without self-consistency. Each member is in the lowest form that was found to keep its phase and its dopants' depth, and their sites in those needn't be alike. r²SCAN+rVV10's segregation energies, against 4 estimated from annealed surfaces (Y in ZrO2 and Al2O3, Ca in MgO and Mg in Al2O3): 143% off on average (our mark is 50%), and 3 are too large in size; 4 of 4 have the right sign. This missed our marks. Their trends across dopants, and the solution energies, are unchecked. A search with twice the effort, from another seed, found a lower form, by over 0.05 eV a cell, in 3 of 35 of the dopants' depths that keep their phase. The largest gain was 1.05 eV a cell, or 70% of their mean solution energy."], "members": [{"member": "ZrO2", "note": "Its record lists doubts.", "r²SCAN+rVV10": -1.868, "r²SCAN": -1.786, "PBEsol": -1.695, "LDA": -1.841, "one-shot HSE06": -1.785}, {"member": "Hf0.5Zr0.5O2", "note": "Its record lists doubts.", "r²SCAN+rVV10": -1.89, "r²SCAN": -1.788, "PBEsol": -1.822, "LDA": -2.006, "one-shot HSE06": -1.787}], "agreement": {"margin": 0.03, "all methods": {"on_each_member's_sign": {"agree": 2, "disagree": 0}, "on_each_pair's_order": {"agree": 0, "disagree": 0, "too_close_to_tell": 1}}, "r²SCAN against r²SCAN+rVV10": {"on_each_member's_sign": {"agree": 2, "disagree": 0}, "on_each_pair's_order": {"agree": 0, "disagree": 0, "too_close_to_tell": 1}, "mean_difference": 0.092, "mean_absolute_difference_as_percent_of_the_mean_size": 4.9, "mean_absolute_difference_in_changes_between_members_as_percent_of_their_mean_size": null}, "PBEsol against r²SCAN+rVV10": {"on_each_member's_sign": {"agree": 2, "disagree": 0}, "on_each_pair's_order": {"agree": 0, "disagree": 0, "too_close_to_tell": 1}, "mean_difference": 0.12, "mean_absolute_difference_as_percent_of_the_mean_size": 6.4, "mean_absolute_difference_in_changes_between_members_as_percent_of_their_mean_size": null}, "LDA against r²SCAN+rVV10": {"on_each_member's_sign": {"agree": 2, "disagree": 0}, "on_each_pair's_order": {"agree": 0, "disagree": 0, "too_close_to_tell": 1}, "mean_difference": -0.0445, "mean_absolute_difference_as_percent_of_the_mean_size": 3.8, "mean_absolute_difference_in_changes_between_members_as_percent_of_their_mean_size": null}, "one-shot HSE06 against r²SCAN+rVV10": {"on_each_member's_sign": {"agree": 2, "disagree": 0}, "on_each_pair's_order": {"agree": 0, "disagree": 0, "too_close_to_tell": 1}, "mean_difference": 0.093, "mean_absolute_difference_as_percent_of_the_mean_size": 4.9, "mean_absolute_difference_in_changes_between_members_as_percent_of_their_mean_size": null}}}, {"quantity": "the segregation energy from the middle to the second layer, in eV for each atom of the first-named dopant", "methods_and_checks": ["Single points, in VASP unless another code is named, on r²SCAN+rVV10 structures that the learned potential PET-MAD searched, at 0 K with static nuclei. One-shot HSE06 is HSE06's energy and levels on r²SCAN+rVV10's orbitals, without self-consistency. Each member is in the lowest form that was found to keep its phase and its dopants' depth, and their sites in those needn't be alike. r²SCAN+rVV10's segregation energies, against 4 estimated from annealed surfaces (Y in ZrO2 and Al2O3, Ca in MgO and Mg in Al2O3): 143% off on average (our mark is 50%), and 3 are too large in size; 4 of 4 have the right sign. This missed our marks. Their trends across dopants, and the solution energies, are unchecked. A search with twice the effort, from another seed, found a lower form, by over 0.05 eV a cell, in 3 of 35 of the dopants' depths that keep their phase. The largest gain was 1.05 eV a cell, or 70% of their mean solution energy."], "members": [{"member": "ZrO2", "note": "Its record lists doubts.", "r²SCAN+rVV10": -0.673, "r²SCAN": -0.668, "PBEsol": -0.674, "LDA": -0.616, "one-shot HSE06": -0.723}, {"member": "Hf0.5Zr0.5O2", "note": "Its record lists doubts.", "r²SCAN+rVV10": -0.65, "r²SCAN": -0.657, "PBEsol": -0.824, "LDA": -0.805, "one-shot HSE06": -0.815}], "agreement": {"margin": 0.03, "all methods": {"on_each_member's_sign": {"agree": 2, "disagree": 0}, "on_each_pair's_order": {"agree": 0, "disagree": 0, "too_close_to_tell": 1}}, "r²SCAN against r²SCAN+rVV10": {"on_each_member's_sign": {"agree": 2, "disagree": 0}, "on_each_pair's_order": {"agree": 0, "disagree": 0, "too_close_to_tell": 1}, "mean_difference": -0.001, "mean_absolute_difference_as_percent_of_the_mean_size": 0.9, "mean_absolute_difference_in_changes_between_members_as_percent_of_their_mean_size": null}, "PBEsol against r²SCAN+rVV10": {"on_each_member's_sign": {"agree": 2, "disagree": 0}, "on_each_pair's_order": {"agree": 0, "disagree": 0, "too_close_to_tell": 1}, "mean_difference": -0.0875, "mean_absolute_difference_as_percent_of_the_mean_size": 13.2, "mean_absolute_difference_in_changes_between_members_as_percent_of_their_mean_size": null}, "LDA against r²SCAN+rVV10": {"on_each_member's_sign": {"agree": 2, "disagree": 0}, "on_each_pair's_order": {"agree": 0, "disagree": 0, "too_close_to_tell": 1}, "mean_difference": -0.049, "mean_absolute_difference_as_percent_of_the_mean_size": 16.0, "mean_absolute_difference_in_changes_between_members_as_percent_of_their_mean_size": null}, "one-shot HSE06 against r²SCAN+rVV10": {"on_each_member's_sign": {"agree": 2, "disagree": 0}, "on_each_pair's_order": {"agree": 0, "disagree": 0, "too_close_to_tell": 1}, "mean_difference": -0.107, "mean_absolute_difference_as_percent_of_the_mean_size": 16.3, "mean_absolute_difference_in_changes_between_members_as_percent_of_their_mean_size": null}}}, {"quantity": "the solution energy in the middle, against the dopants' and the host's own compounds, in eV for each atom of the first-named dopant", "methods_and_checks": ["Single points, in VASP unless another code is named, on r²SCAN+rVV10 structures that the learned potential PET-MAD searched, at 0 K with static nuclei. One-shot HSE06 is HSE06's energy and levels on r²SCAN+rVV10's orbitals, without self-consistency. Each member is in the lowest form that was found to keep its phase and its dopants' depth, and their sites in those needn't be alike. r²SCAN+rVV10's segregation energies, against 4 estimated from annealed surfaces (Y in ZrO2 and Al2O3, Ca in MgO and Mg in Al2O3): 143% off on average (our mark is 50%), and 3 are too large in size; 4 of 4 have the right sign. This missed our marks. Their trends across dopants, and the solution energies, are unchecked. A search with twice the effort, from another seed, found a lower form, by over 0.05 eV a cell, in 3 of 35 of the dopants' depths that keep their phase. The largest gain was 1.05 eV a cell, or 70% of their mean solution energy."], "members": [{"member": "ZrO2", "note": "Its record lists doubts.", "r²SCAN+rVV10": 2.505, "r²SCAN": 2.419, "PBEsol": 2.359, "LDA": 2.505, "one-shot HSE06": 2.441}, {"member": "Hf0.5Zr0.5O2", "note": "Its record lists doubts.", "r²SCAN+rVV10": 2.373, "r²SCAN": 2.299, "PBEsol": 2.289, "LDA": 2.456, "one-shot HSE06": 2.354}], "agreement": {"margin": 0.03, "all methods": {"on_each_member's_sign": {"agree": 2, "disagree": 0}, "on_each_pair's_order": {"agree": 1, "disagree": 0}}, "r²SCAN against r²SCAN+rVV10": {"on_each_member's_sign": {"agree": 2, "disagree": 0}, "on_each_pair's_order": {"agree": 1, "disagree": 0}, "mean_difference": -0.08, "mean_absolute_difference_as_percent_of_the_mean_size": 3.3, "mean_absolute_difference_in_changes_between_members_as_percent_of_their_mean_size": 9.1}, "PBEsol against r²SCAN+rVV10": {"on_each_member's_sign": {"agree": 2, "disagree": 0}, "on_each_pair's_order": {"agree": 1, "disagree": 0}, "mean_difference": -0.115, "mean_absolute_difference_as_percent_of_the_mean_size": 4.7, "mean_absolute_difference_in_changes_between_members_as_percent_of_their_mean_size": 47.0}, "LDA against r²SCAN+rVV10": {"on_each_member's_sign": {"agree": 2, "disagree": 0}, "on_each_pair's_order": {"agree": 1, "disagree": 0}, "mean_difference": 0.0415, "mean_absolute_difference_as_percent_of_the_mean_size": 1.7, "mean_absolute_difference_in_changes_between_members_as_percent_of_their_mean_size": 62.9}, "one-shot HSE06 against r²SCAN+rVV10": {"on_each_member's_sign": {"agree": 2, "disagree": 0}, "on_each_pair's_order": {"agree": 1, "disagree": 0}, "mean_difference": -0.0415, "mean_absolute_difference_as_percent_of_the_mean_size": 1.7, "mean_absolute_difference_in_changes_between_members_as_percent_of_their_mean_size": 34.1}}}]}